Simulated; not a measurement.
{"formula": "IrCuSn2", "space_group": "P-3m1", "property": "optical response and colour of a metal", "method": {"name": "r²SCAN", "program": "dft", "known_error": "In our tests on 21 metals, its reflectance near 633 nm missed the measured one by 4 percentage points in the median, but by 19 to 28 in copper, TiN and AuAl₂, and in an earlier test by 38 in VN."}, "notes": ["The spectrum is that of independent particles, without local fields or spin–orbit coupling. The free electrons' damping isn't calculated, but taken as 0.1 eV. The transitions between bands are smeared by 0.1 eV, and their lifetimes, which would smooth peaks and dips, are left out.", "A reflectance is a flat surface's at normal incidence, and the colour is that of its mirror reflection in daylight. They and ε are means over polarisations. The film is free-standing and has that mean ε, and the sunlight is AM1.5G. The sphere is far smaller than the wavelength, and a value for a range is a mean over photon energy.", "r²SCAN puts the filled d bands of Cu too high, so any transitions from them begin too low, in a true metal by some tenths of an eV.", "The lowest plasmon is taken as the first energy at which ε₁ rises through zero with an ε₂ under 2, or under 5 if that zero is sharp. The strongest peak of energy loss can lie far higher. Over 8 eV ε₁ often grazes zero, so the plasmon can be many eV wide, and another zero could have counted. Its energy hasn't been tested against measurement."], "values": {"unscreened_plasma_energy_of_free_electrons_eV": 6.62, "least_unscreened_plasma_energy_over_polarisations_eV": 4.94, "polarisation_of_plasmon_and_onset": "across c", "lowest_plasmon_eV": 15.21, "interband_onset_eV": null, "reflectance_percent": {"450 nm": 58, "550 nm": 57, "633 nm": 59, "650 nm": 59}, "permittivity_at_633_nm": {"ε1": -6.3, "ε2": 20}, "interband_ε2": {"0.5 eV": 22, "0.75 eV": 20, "1 eV": 22, "1.25 eV": 26, "1.5 eV": 24, "2 eV": 19, "3 eV": 11, "5 eV": 8.7}, "plasmonic_quality_−ε1/ε2_at_633_nm": 0.31, "colour_CIELAB": {"L*": 80, "a*": 1, "b*": 0, "C*": 1}, "sunlight_absorbed_by_an_opaque_piece_percent": 36, "daylight_through_a_10_nm_film_percent": 24, "width_of_hyperbolic_range_eV": 0.0, "absorption_of_a_small_sphere_in_water_um2_per_um3": {"400 to 700 nm": 15, "700 to 1350 nm": 5.9}, "mean_interband_ε2_from_800_to_2500_nm": 23}, "structure": {"cell": {"a": 4.113, "c": 5.24}, "sites": [["Ir", "1a", 0, 0, 0], ["Cu", "1b", 0, 0, 0.5], ["Sn", "2d", "1/3", "2/3", 0.2411]], "relaxed_in": "r²SCAN", "starting_structure": "a calculated one from the Open Quantum Materials Database"}, "ground_state": {"method": "r²SCAN", "program": "dft", "energy_above_hull_meV_per_atom": 74, "magnetic_order": "none"}, "notes_on_the_results": {"notes": ["The free electrons' plasma energy is 6.62 eV (7.3 across c and 4.9 along c). The plasmon is given for light polarised across c, where the crystal conducts best. With the transitions between bands, the lowest plasmon lies at 15.21 eV, where that polarisation's ε₁ rises through zero and ε₂, with the free electrons' part, is 0.93.", "Up to 8 eV, the mean ε₂ of the transitions between bands has a local peak of 26 at 1.3 eV. For light polarised across c, the ε₂ of the transitions between bands is already over 1 at 0.3 eV, the lowest energy that is looked at, so no onset is given. A clear window, in which it stays under 1 just above the plasmon, is looked for only where the plasmon lies under 5 eV.", "At 633 nm, by axis, ε is −12 + 23i across c and 4.5 + 13i along c. Depending on the polarisation, it reflects 67% across c and 43% along c, a contrast of 24 points.", "The absorption of a small sphere of it in water has no strong, clear peak between 0.5 and 5 eV, but rises to 63 μm² per μm³ by 5 eV. The sphere's plasmon needs ε₁ near −3.5 and a small ε₂.", "From 1.37 eV to 5.12 eV, ε₁ is negative for one polarisation and positive for another. But to count as hyperbolic it has to be larger in size than ε₂ in both, and no such range is 0.05 eV wide. Within that stretch it comes nearest at 3.08 eV, where ε is −6.0 + 11i across c and 5.9 + 12i along c."]}, "run_times": {"this_property": ["r²SCAN single point with independent-particle optics (4 atoms, 972 k-points, 62 bands, k·p interpolation between the k-points): 40 s on 4 vCPUs (AMD EPYC)."]}}